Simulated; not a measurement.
{"formula": "La3Ag4Sn2", "space_group": "C2/m", "property": "relaxed structure and formation energy", "method": {"name": "r²SCAN", "program": "dft", "known_error": "On alloys and other crystals with few anions or none in our tests, it missed measured formation enthalpies by 0.05 eV per atom and volumes by 1.5% on average. Its competing phases and elements may have used any of our builds. Put on one zero, their energies agreed within 0.13 meV per atom in nine of ten, but about one magnetic run in fifty ended in another state."}, "notes": ["A learned potential took the relaxation's first steps, and DFT finished it. No distortion of lower symmetry was looked for, except any that an order of spins or orbitals brings, so the crystal may be unstable against one.", "The values with spin–orbit coupling rest on a further run, with no atom moved. All the others leave it out.", "The hull is built from a list of measured and predicted phases of these elements, in the same method. Most of those were relaxed by a learned potential and then loosely by DFT, which in a few left the potential's cell as it was.", "In our tests the cohesive energies of 22 transition metals missed by 0.4 eV per atom on average, and a compound carries its elements' errors in proportion.", "The states at the Fermi level are averaged over about 0.1 eV.", "A label such as La1 counts that element's sites, in the structure's order.", "The formation energy is relative to double hcp La, fcc Ag and grey Sn.", "Our list of phases has no other structure of this formula, so none was compared.", "r²SCAN puts grey tin, the reference for Sn, about 0.1 eV per atom too far below white tin, the metal (against the real difference in Mehl et al., arXiv:2010.07168). So a metal's formation energy can be about 0.1 eV too high for each Sn atom, as our fit to measured intermetallics also finds, with a wide scatter. That changes its energy above the hull only where elemental Sn is a competing phase."], "values": {"formation_energy_eV_per_atom": -0.55, "energy_above_hull_meV_per_atom": 32, "cohesive_energy_eV_per_atom": 3.86, "band_gap_eV": 0.0, "states_at_fermi_level_per_eV_per_atom": 0.28, "unenhanced_sommerfeld_coefficient_mJ_per_K2_per_mol_of_atoms": 0.66, "density_g_per_cm3": 7.58, "volume_Å3_per_atom": 26.43, "magnetic_order": "none", "formation_energy_with_spin_orbit_eV_per_atom": -0.552, "band_gap_with_spin_orbit_eV": 0.0, "states_at_fermi_level_with_spin_orbit_per_eV_per_atom": 0.28, "dimensions_of_bonding": 3, "is_polar": false, "nearest_neighbours_Å": {"Ag–Ag": 2.75, "Ag–Sn": 2.8, "La–Ag": 3.32}, "neighbours": {"La1": "8 Ag (4 at 3.35, 2 at 3.47 and 2 at 3.56 Å), 4 Sn at 3.41 Å and 2 La at 3.97 Å", "La2": "8 Ag at 3.32 to 3.45 Å, 4 Sn (1 at 3.38, 2 at 3.42 and 1 at 3.49 Å) and 2 La at 3.89 and 3.97 Å", "Ag1": "1 Ag at 2.77 Å, 2 Sn at 2.80 Å and 6 La at 3.32 to 3.56 Å", "Ag2": "2 Ag at 2.75 Å, 1 Sn at 2.82 Å and 6 La at 3.33 to 3.47 Å", "Sn": "3 Ag (2 at 2.80 and 1 at 2.82 Å) and 6 La at 3.38 to 3.49 Å"}, "lowest_mixture_of_other_formulas": [{"formula": "LaAgSn", "space_group": "P6_3mc", "share_of_atoms": 0.667, "formation_energy_eV_per_atom": -0.722, "structure_is_by_analogy": true}, {"formula": "LaAg2", "space_group": "Imma", "share_of_atoms": 0.333, "formation_energy_eV_per_atom": -0.3, "structure_is_from": "the Materials Project"}], "energy_above_that_mixture_meV_per_atom": 32}, "structure": {"cell": {"a": 11.525, "b": 4.763, "c": 9.339, "beta": 111.88}, "sites": [["La", "2a", 0, 0, 0], ["La", "4i", 0.3389, 0, 0.3291], ["Ag", "4i", 0.0675, 0, 0.4046], ["Ag", "4i", 0.2845, 0, 0.9533], ["Sn", "4i", 0.3854, 0, 0.7209]], "relaxed_in": "r²SCAN", "before_relaxation": {"source": "a calculated one from the Alexandria database", "space_group": "C2/m", "cell": {"a": 11.48, "b": 4.825, "c": 9.362, "beta": 113.92}, "sites": [["La", "2a", 0, 0, 0], ["La", "4i", 0.3434, 0, 0.3251], ["Ag", "4i", 0.0801, 0, 0.4169], ["Ag", "4i", 0.287, 0, 0.9545], ["Sn", "4i", 0.378, 0, 0.7149]]}}, "notes_on_the_results": {"notes": ["The relaxed crystal is itself among the listed phases, one from Alexandria.", "No lower state came from starting with parallel spins."]}, "run_times": {"relaxation_and_ground_state": ["The learned potential PET-MAD, first guess at the structure, which DFT may not use (9 atoms): 13 s on 4 vCPUs (AMD EPYC).", "r²SCAN single point, 2 runs (9 atoms): 15 s (144 k-points, light settings) and 21 s (50 k-points, spin-polarised) on 4 vCPUs (AMD EPYC).", "r²SCAN single point, 3 runs (9 atoms): from 9 s (144 k-points, spin-polarised, light settings) to 15 s (480 k-points) on 16 vCPUs (AMD EPYC), summing to 34 s.", "r²SCAN relaxation (9 atoms, 192 k-points, 4 steps): 19 s on 16 vCPUs (AMD EPYC).", "r²SCAN single point with band energies (9 atoms, 192 k-points, bands at 282 k-points): 13 s on 16 vCPUs (AMD EPYC).", "r²SCAN single point with density of states (9 atoms, 100 k-points, 800-point k-mesh for the density of states): 14 s on 16 vCPUs (AMD EPYC).", "r²SCAN+SOC single point with density of states (9 atoms, 100 k-points, 800-point k-mesh for the density of states): 52 s on 16 vCPUs (AMD EPYC).", "Together these used 38 vCPU-minutes."]}}